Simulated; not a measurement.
{"formula": "HgCr2Se4", "space_group": "Fd-3m", "property": "the elastic constants, and the bulk, shear and Young's moduli, in a hybrid", "method": {"name": "small strains in a hybrid, starting from the crystal as relaxed in r²SCANh", "program": "dft", "run_in": "r²SCANh", "as_run": ["The DFT code strained the relaxed crystal in r²SCANh. Its stresses aren't corrected for its coarse k-mesh, since r²SCAN may not hold this insulator's state."], "in_general": "The crystal is strained slightly along each independent direction, in the hybrid that relaxed it and its own magnetic order. Each cell's atoms are relaxed on a coarse k-mesh, and r²SCAN's change of stress on a fine one corrects for that, except in a magnetic or correlated insulator, or where a strain nearly closes r²SCAN's gap. The moduli are Hill's means at 0 K. The DFT code relaxes the crystal and each strained cell's atoms, and gives the stresses. Our own scripts combine them and fit the constants."}, "notes": ["The DFT code strained the relaxed crystal in r²SCANh. Its stresses aren't corrected for its coarse k-mesh, since r²SCAN may not hold this insulator's state."], "values": {"bulk_modulus_in_GPa": 74, "shear_modulus_in_GPa": 29, "Young's_modulus_in_GPa": 77}, "structure": {"origin_choice": 2, "cell": {"a": 10.815}, "sites": [["Hg", "8a", 0.125, 0.125, 0.125], ["Cr", "16d", 0.5, 0.5, 0.5], ["Se", "32e", 0.2651, 0.2651, 0.2651]], "relaxed_in": "r²SCANh", "starting_structure": "a calculated one from the Materials Project"}, "notes_on_the_results": {"notes": ["Elastic constants in GPa (atoms relaxed under strains of about 1%): C₁₁ = 99.5, C₁₂ = 61.7, C₄₄ = 38.8.", "A polycrystal, by Hill's mean: bulk modulus 74.3 GPa, shear modulus 29.1 GPa, Young's modulus 77.2 GPa, Poisson's ratio 0.33."]}, "run_times": {"this_calculation": ["r²SCANh relaxation in a fixed cell for the elastic constants, 3 runs (14 atoms, 4×4×4 k-mesh, spin-polarised): from 41 s (2 steps) to 1.9 min (4 steps) on 32 vCPUs, summing to 3.8 min."]}}